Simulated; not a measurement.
{"formula": "Ba2AlS4", "space_group": "P2_1/m", "property": "electric field gradients and quadrupole couplings", "method": {"name": "r²SCAN+rVV10", "program": "dft", "known_error": "In our tests on 74 crystals, 83 quadrupole couplings of various elements lay typically 10% from the measured ones, and within 25% four times in five, though small ones can be far off."}, "notes": ["The gradients are for atoms at rest. Vzz is the tensor's principal value of largest size. A coupling is the size of eQVzz/h, for the isotope's tabulated quadrupole moment Q (Stone, IAEA, INDC(NDS)-0833, 2021). A site's number counts its element's sites in the structure's order."], "caution": "The crystal's structure or ground state is in some doubt; see the notes after the results.", "structure": {"cell": {"a": 7.075, "b": 6.011, "c": 9.165, "beta": 108.3}, "sites": [["Ba", "2e", 0.2019, 0.25, 0.4279], ["Ba", "2e", 0.2801, 0.25, 0.9488], ["Al", "2e", 0.74, 0.25, 0.8014], ["S", "2e", 0.8778, 0.25, 0.0542], ["S", "2e", 0.9282, 0.25, 0.6466], ["S", "4f", 0.494, 0.5112, 0.7262]], "relaxed_in": "r²SCAN+rVV10", "starting_structure": "a guess, made by putting other elements into a known structure and scaling its cell"}, "values": {"sites": {"Ba1": {"Vzz_1e21_V_per_m2": -7.41, "asymmetry": 0.43, "isotope": "137Ba", "quadrupole_coupling_size_MHz": 42.3, "highest_NQR_line_MHz": 21.8}, "Ba2": {"Vzz_1e21_V_per_m2": 5.2, "asymmetry": 0.35, "isotope": "137Ba", "quadrupole_coupling_size_MHz": 29.7, "highest_NQR_line_MHz": 15.1}, "Al": {"Vzz_1e21_V_per_m2": 2.28, "asymmetry": 0.47, "Vzz_axis": "along b", "isotope": "27Al", "quadrupole_coupling_size_MHz": 8.07, "highest_NQR_line_MHz": 2.33}, "S1": {"Vzz_1e21_V_per_m2": 5.99, "asymmetry": 0.28, "isotope": "33S", "quadrupole_coupling_size_MHz": 10.0, "highest_NQR_line_MHz": 5.09}, "S2": {"Vzz_1e21_V_per_m2": 6.37, "asymmetry": 0.39, "isotope": "33S", "quadrupole_coupling_size_MHz": 10.7, "highest_NQR_line_MHz": 5.48}, "S3": {"Vzz_1e21_V_per_m2": 15.8, "asymmetry": 0.4, "isotope": "33S", "quadrupole_coupling_size_MHz": 26.5, "highest_NQR_line_MHz": 13.6}}}, "ground_state": {"method": "r²SCAN+rVV10", "program": "dft", "energy_above_hull_meV_per_atom": 90, "magnetic_order": "none"}, "notes_on_the_results": {"notes": ["By Löwdin's projections, Al's p orbital along the axis of Vzz holds 0.54 electrons, and the two across it 0.59 each on average. These counts move charge from anions to cations, so they compare only between sites with like neighbours, and to about 0.03 electron. In our tests an imbalance of under 0.2 electron followed the gradient poorly.", "At Ba1, Ba2, S1, S2 and S3, a coarser mesh of k-points may change the gradient by up to a quarter, or by 0.04 × 10²¹ V/m² where it is small.", "The remaining notes are on the crystal's structure and ground state.", "The crystal lies 90 meV per atom above another structure of this formula, one built by analogy with a form of Ba₂InS₄, in space group P-1."]}, "run_times": {"this_property": ["r²SCAN+rVV10 single point with electric field gradients, 2 runs (14 atoms): 12 s (240 k-points) and 19 s (490 k-points) on 16 vCPUs (AMD EPYC).", "r²SCAN+rVV10 single point (14 atoms, 240 k-points, spin-polarised): 60 s on 16 vCPUs (AMD EPYC).", "Together these used 24 vCPU-minutes."]}}